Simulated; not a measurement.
{"formula": "Ba4IrAuBr2", "space_group": "P2/m", "property": "orbital make-up of the electronic states", "method": {"name": "r²SCAN+rVV10, with Löwdin's projections of the states", "program": "our DFT code", "known_error": "In our tests on 61 crystals, our DFT code and VASP agreed within 0.05 eV on a centre and 1 point on a share nine times in ten, but another choice of orbitals often changes a share by 10 to 60% of itself, and typically moves a centre by 0.1 eV, or by 0.3 for an early metal's d and 0.7 for a metal's p."}, "notes": ["Our DFT code projects the states on free atoms' orbitals, made orthogonal by Löwdin's method, and our own script averages over energy, so counts and shares are approximate.", "A shell's centre is the mean energy of the middle 80% of its filled states, over all its element's atoms, and its marks are the means around their 10% and 90% points. Its count includes its share of the bonds, so a formally empty shell has one too.", "Energies are from the Fermi level, and states are counted down to −12 eV, or −17 for Ba 5p and Br 4p. A shell may have gaps between its marks, so its centre is a mean and needn't be a level. Weight in a distant band can pull a mark far out, and the centre too.", "Densities of states are of both spins, and are converged to about 5%, except beside narrow peaks and in dips. Those at the Fermi level are averaged over about 0.1 eV, so beside a steep edge they take in its tail.", "The rest of the states lies in shells that aren't named, such as most elements' outer s, or in no orbital, as between the atoms. Most metals' empty p shells aren't projected on, so their neighbours' counts and shares take in part of that weight.", "The empty d shell of Ba is projected on for the shares, and not for the counts.", "The d shell of Ba is wide enough to take in part of the neighbours' states, so its weight at the Fermi level can be too high."], "structure": {"cell": {"a": 7.807, "b": 4.498, "c": 8.532, "beta": 107.2}, "sites": [["Ba", "2m", 0.241, 0, 0.7805], ["Ba", "2n", 0.2239, 0.5, 0.2128], ["Ir", "1a", 0, 0, 0], ["Au", "1e", 0.5, 0.5, 0], ["Br", "1f", 0, 0.5, 0.5], ["Br", "1g", 0.5, 0, 0.5]], "relaxed_in": "r²SCAN+rVV10", "starting_structure": "a calculated one from the Alexandria database"}, "values": {"filled_shells": {"Ba 5p": {"electrons_per_atom": 6.0, "centre_eV": -14.15, "lower_mark_eV": -14.4, "upper_mark_eV": -13.9}, "Ir 5d": {"electrons_per_atom": 8.9, "centre_eV": -1.75, "lower_mark_eV": -2.1, "upper_mark_eV": -1.4}, "Au 5d": {"electrons_per_atom": 9.8, "centre_eV": -4.97, "lower_mark_eV": -5.1, "upper_mark_eV": -4.9}, "Br 4p": {"electrons_per_atom": 5.8, "centre_eV": -5.32, "lower_mark_eV": -5.8, "upper_mark_eV": -4.8}}, "states_at_the_fermi_level_per_eV_per_atom": 0.66, "mean_states_per_eV_per_atom_in_ranges_from_the_fermi_level": {"−1.5 to 0 eV": 0.28, "−0.3 to 0 eV": 0.56, "0 to 0.3 eV": 0.65, "0 to 1.5 eV": 0.65}, "shares_at_the_fermi_level_percent": {"Ba 5d": 66, "Br 4p": 3, "Ir 5d": 2, "the rest": 28}, "states_at_the_fermi_level_per_eV_per_atom_of_its_element": {"Ba 5d": 0.87, "Ir 5d": 0.11, "Au 5d": 0.013, "Br 4p": 0.09}}, "ground_state": {"method": "r²SCAN+rVV10", "program": "our DFT code", "energy_above_hull_meV_per_atom": 28, "magnetic_order": "none"}, "notes_on_the_results": {"notes": ["Within 1.5 eV of the Fermi level the density of states, per eV and atom and averaged over about 0.1 eV, is highest (1.40) at the lower end of that range. Unaveraged, it is under 0.002, as in a gap or a very light band, from about −1.28 to −0.98 eV.", "These states are calculated without spin–orbit coupling, which would split Au 5d, Ba 5p, Br 4p and Ir 5d."]}, "run_times": {"this_property": ["Our DFT code, r²SCAN+rVV10 single point with density of states, 2 runs (8 atoms, 200 k-points, 1,080-point k-mesh for the density of states): 60 to 61 s each on 16 vCPUs (Intel Xeon).", "Of these, the runs added for the analysis of the shells (methods run: r²SCAN+rVV10) used 16 vCPU-minutes.", "Of these, the runs added for the analysis of the Fermi level (methods run: r²SCAN+rVV10) used 16 vCPU-minutes.", "A calculation may also rest on runs that weren't added for it."]}}